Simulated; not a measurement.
{"material": "VNi₃ on AlN(0001)", "family": "contacts to nitride semiconductors", "design": {"semiconductor": "AlN", "face": "(0001)", "contact": "VNi3"}, "name": "VNi₃ on AlN(0001)", "semiconductor": "AlN", "semiconductor_face": "(0001)", "contact": "VNi3", "contact_structure": "relaxed from COD 1537762", "contact_space_group": "I4/mmm", "spin": "none, so any magnetic order is left out", "terminating_element": null, "segregated_element": null, "method": "Periodic cells of alternating semiconductor and contact, each with two interfaces and its own orientation of the contact, which takes the strain. The learned potential PET-MAD chose each cell's endings and arrangement. Our DFT code then relaxed all but the semiconductor's middle in r²SCAN (PAW, 480 eV). A barrier joins r²SCAN's Fermi level to the bulk's HSE06 band edges through the electrostatic potential in that middle, with spin–orbit coupling in the valence edge. It is the named face's, and the interface energy is the mean of that face's and the opposite one's. The interface energy is against the bulk semiconductor and the strained contact, whose strain energy is the learned potential's, at the chemical potentials given, which are in the middle of any range that is left free, and against the pure element for any added atoms. That with no reservoir has each cell at the potentials that favour it least, of those that the two crystals allow. A relaxation has settled once its forces are under 0.12 eV/Å and the next step promises under 0.03 eV, or once they are under 0.35 eV/Å and two steps have gained under 0.03 eV.", "check_against_measurements": {"summary": "This method failed its comparison with measurements on such contacts. Against published electron barriers of 13 contacts on GaN and AlN, it was 1.16 eV off (root mean square), though studies of n-type and p-type layers differ by more than that among themselves. Within one study, the difference between two contacts was 1.00 eV off, which is worse than the 0.42 eV of predicting none. AlGaN₂, BN, most compounds and interface energies are unchecked. That comparison came before the search was made to favour stoichiometric faces, and a rerun of most of its cases was still worse than predicting none. The calculated gaps of GaN and AlN are 3.15 and 5.61 eV, against a measured 3.43 (Liu et al., MRS Proceedings) and 6.02 (Physical Review B 82, 075208, 2010). So these values are this method's, and aren't known to be a real contact's.", "properties": {}}, "notes": ["on this polar face the barrier is rough, as the potential's slope in the semiconductor's middle is followed in a straight line to the face", "every interface is clean and at 0 K; the search lets the outer 3 to 4 Å of each crystal mix, which for a reactive metal can take up most or all of the contact, as that may be only 11 Å thick", "the search is short and can miss the lowest arrangement, and the barriers have no image lowering or band bending", "the k-mesh is shifted to leave out the zone's centre, so states at a band's very edge aren't sampled; a negative barrier means that the Fermi level lies in the band, and its size is rough", "VASP supplied the band edges' small steps from the k-mesh to the true extrema, and the spin–orbit shift", "in choosing the cells, any more or less N than a stoichiometric face has was priced at whichever end of the semiconductor's range of chemical potentials favours it least", "the search could add or remove outer atoms, so the element that meets the contact needn't be the one that usually ends this face"], "electron_barrier_eV": 2.93, "hole_barrier_eV": 2.68, "hse06_band_gap_eV": 5.61, "interface_energy_J_per_m2": 2.81, "interface_energy_with_no_reservoir_J_per_m2": 2.88, "values_are": "means over the cells", "cells_without_a_result": 0, "barrier_standard_error_eV": 0.16, "barrier_standard_error_is": "from the 0.27 eV by which such a contact's cells usually scatter", "chemical_potentials_against_the_elements_eV": {"Al": -1.63, "N": -1.63, "V": -0.45, "Ni": -0.15}, "cells": [{"contact_face": "(103)", "contact_strains_percent": [2.8, -1.9], "area_angstrom2": 66.8, "formula": "Al72N72Ni56V18", "electron_barrier_eV": 2.74, "hole_barrier_eV": 2.87, "interface_energy_J_per_m2": 2.95, "rough_electron_barrier_at_the_opposite_face_eV": 2.88, "k_mesh": [4, 4, 1], "largest_force_eV_per_angstrom": 0.036, "relaxation_settled": true, "thickest_mixed_layer_angstrom": 0.0, "contact_atoms": 74, "contact_atoms_over_3.6_angstrom_from_the_semiconductors": 47, "structure_from_the_learned_potential": {"lattice_angstrom": [[-1.553, 8.069, 0.0], [-7.765, -2.69, 0.0], [0.658, -3.76, 35.059]], "species": ["Ni", "Ni", "Ni", "Ni", "Ni", "Ni", "V", "V", "V", "Ni", "Ni", "Ni", "Ni", "Ni", "Ni", "Ni", "Ni", "Ni", "V", "V", "Ni", "V", "N", "N", "N", "N", "N", "N", "N", "N", "Al", "Al", "Al", "Al", "Al", "Al", "Al", "Al", "N", "N", "N", "N", "N", "N", "N", "N", "Al", "Al", "Al", "Al", "Al", "Al", "Al", "Al", "N", "N", "N", "N", "N", "N", "N", "N", "Al", "Al", "Al", "Al", "Al", "Al", "Al", "Al", "N", "N", "N", "N", "N", "N", "N", "N", "Al", "Al", "Al", "Al", "Al", "Al", "Al", "Al", "N", "N", "N", "N", "N", "N", "N", "N", "Al", "Al", "Al", "Al", "Al", "Al", "Al", "Al", "N", "N", "N", "N", "N", "N", "N", "N", "Al", "Al", "Al", "Al", "Al", "Al", "Al", "Al", "N", "N", "N", "N", "N", "N", "N", "N", "Al", "Al", "Al", "Al", "Al", "Al", "Al", "Al", "N", "N", "N", "N", "N", "N", "N", "N", "Al", "Al", "Al", "Al", "Al", "Al", "Al", "Al", "N", "N", "N", "N", "N", "N", "N", "N", "Al", "Al", "Al", "Al", "Al", "Al", "Al", "Al", "Ni", "Ni", "Ni", "Ni", "Ni", "Ni", "Ni", "Ni", "Ni", "Ni", "V", "V", "V", "Ni", "Ni", "Ni", "Ni", "Ni", "Ni", "Ni", "Ni", "Ni", "V", "V", "V", "Ni", "Ni", "Ni", "Ni", "Ni", "Ni", "Ni", "Ni", "Ni", "V", "V", "V", "Ni", "Ni", "Ni", "Ni", "Ni", "Ni", "Ni", "Ni", "Ni", "V", "V", "V", "Ni", "Ni", "Ni"], "cartesian_positions_angstrom": [[-6.881, 5.5, -14.726], [-3.86, 3.74, -14.712], [-0.776, 1.911, -14.655], [-2.601, 5.839, -14.431], [-4.173, -0.444, -14.338], [-7.317, 1.334, -14.166], [-9.063, 5.176, -13.919], [-3.066, 1.695, -13.765], [-6.086, 3.442, -13.713], [-4.801, 5.539, -13.332], [-1.826, 3.82, -13.283], [-6.437, -0.828, -13.267], [-2.09, -0.41, -13.046], [-5.271, 1.204, -12.877], [-8.13, 2.982, -12.349], [-1.152, 1.75, -12.239], [-4.186, 3.283, -12.258], [-6.902, 5.263, -12.248], [-2.82, 5.619, -12.054], [-4.089, -0.657, -11.934], [-1.657, 7.682, -11.772], [-7.495, 0.777, -11.721], [-7.725, 2.566, -10.394], [-1.412, 2.645, -10.36], [-4.58, 2.777, -10.355], [-6.267, 5.464, -10.31], [-6.258, 0.054, -10.227], [-3.257, -0.054, -10.218], [-3.077, 5.398, -10.215], [-1.565, 8.041, -9.937], [-3.076, 1.804, -9.81], [-4.701, 4.532, -9.744], [-7.746, 4.428, -9.718], [-6.081, 1.861, -9.69], [-1.529, 4.43, -9.68], [-3.183, 7.206, -9.608], [-7.738, -0.939, -9.555], [-4.791, -0.903, -9.499], [-3.091, 1.8, -7.855], [-4.668, 4.501, -7.824], [-6.183, 1.81, -7.803], [-1.544, 4.47, -7.805], [-7.732, 4.439, -7.792], [-3.151, 7.165, -7.732], [-7.758, -0.881, -7.698], [-4.696, -0.899, -7.678], [-4.633, 2.709, -7.203], [-9.309, 5.352, -7.203], [-3.114, 5.371, -7.182], [-7.75, 2.676, -7.172], [-1.564, 2.683, -7.162], [-3.12, 0.023, -7.154], [-6.215, 5.352, -7.145], [-6.228, 0.032, -7.116], [-6.216, 0.013, -5.247], [-7.763, 2.679, -5.284], [-3.11, 0.011, -5.27], [-4.653, 2.692, -5.302], [-6.209, 5.371, -5.264], [0.006, -0.01, -5.293], [-1.563, 2.688, -5.277], [-3.104, 5.37, -5.288], [-7.769, -0.905, -4.68], [-1.553, 4.48, -4.673], [-4.66, -0.897, -4.672], [-6.206, 1.802, -4.668], [-7.768, 4.477, -4.676], [-3.104, 7.171, -4.686], [-3.11, 1.796, -4.668], [-4.655, 4.48, -4.673], [-7.765, -0.897, -2.781], [-1.553, 4.483, -2.781], [-4.659, -0.897, -2.781], [-6.212, 1.793, -2.781], [-7.765, 4.483, -2.781], [-3.106, 7.173, -2.781], [-3.106, 1.793, -2.781], [-4.659, 4.483, -2.781], [-6.212, 0.0, -2.193], [-7.765, 2.69, -2.193], [-3.106, 0.0, -2.193], [-4.659, 2.69, -2.193], [-6.212, 5.38, -2.193], [0.0, 0.0, -2.193], [-1.553, 2.69, -2.193], [-3.106, 5.38, -2.193], [-6.212, 0.0, -0.294], [-7.765, 2.69, -0.294], [-3.106, 0.0, -0.294], [-4.659, 2.69, -0.294], [-6.212, 5.38, -0.294], [0.0, 0.0, -0.294], [-1.553, 2.69, -0.294], [-3.106, 5.38, -0.294], [-7.765, -0.897, 0.294], [-1.553, 4.483, 0.294], [-4.659, -0.897, 0.294], [-6.212, 1.793, 0.294], [-7.765, 4.483, 0.294], [-3.106, 7.173, 0.294], [-3.106, 1.793, 0.294], [-4.659, 4.483, 0.294], [-7.765, -0.897, 2.193], [-1.553, 4.483, 2.193], [-4.659, -0.897, 2.193], [-6.212, 1.793, 2.193], [-7.765, 4.483, 2.193], [-3.106, 7.173, 2.193], [-3.106, 1.793, 2.193], [-4.659, 4.483, 2.193], [-6.212, 0.0, 2.781], [-7.765, 2.69, 2.781], [-3.106, 0.0, 2.781], [-4.659, 2.69, 2.781], [-6.212, 5.38, 2.781], [0.0, 0.0, 2.781], [-1.553, 2.69, 2.781], [-3.106, 5.38, 2.781], [-6.204, 0.002, 4.693], [-7.764, 2.694, 4.694], [-3.109, -0.002, 4.682], [-4.659, 2.693, 4.688], [-6.214, 5.375, 4.695], [0.004, -0.001, 4.692], [-1.554, 2.69, 4.691], [-3.112, 5.381, 4.684], [-7.76, -0.894, 5.255], [-1.559, 4.49, 5.254], [-4.652, -0.903, 5.268], [-6.208, 1.798, 5.265], [-7.764, 4.484, 5.277], [-3.11, 7.174, 5.255], [-3.111, 1.788, 5.259], [-4.66, 4.482, 5.272], [-3.113, 7.182, 7.157], [-1.564, 4.5, 7.159], [-7.751, -0.885, 7.165], [-3.113, 1.781, 7.167], [-6.206, 1.802, 7.185], [-4.645, -0.918, 7.189], [-4.658, 4.482, 7.194], [-7.77, 4.483, 7.221], [-1.56, 2.7, 7.69], [-6.186, 0.002, 7.724], [-0.03, 0.015, 7.726], [-7.773, 2.671, 7.738], [-4.645, 2.691, 7.76], [-3.112, 5.404, 7.751], [-3.101, -0.007, 7.761], [-6.203, 5.366, 7.773], [-1.552, 2.703, 9.569], [-6.144, 0.007, 9.637], [-0.055, 0.04, 9.658], [-3.133, 5.44, 9.661], [-7.797, 2.648, 9.67], [-4.625, 2.674, 9.696], [-3.101, -0.014, 9.694], [-6.226, 5.332, 9.753], [-7.87, 4.473, 10.135], [-7.745, -0.798, 10.156], [-6.169, 1.781, 10.269], [-3.03, 1.77, 10.257], [-1.652, 4.427, 10.275], [-4.65, -0.914, 10.326], [-4.592, 4.468, 10.356], [-3.121, 7.2, 10.398], [-7.767, 2.727, 11.746], [-6.464, 4.951, 11.995], [-3.454, 3.144, 12.188], [-0.484, 1.058, 12.229], [-6.925, 0.529, 12.45], [-2.304, 5.238, 12.498], [-3.773, -1.048, 12.57], [-2.685, 1.019, 12.967], [-5.699, 2.727, 12.998], [-8.755, 4.517, 13.025], [-1.367, 3.088, 13.3], [-6.019, -1.423, 13.401], [-4.498, 4.928, 13.44], [-3.278, 6.984, 13.889], [-4.885, 0.648, 13.951], [-7.95, 2.412, 14.013], [-6.734, 4.524, 14.371], [-3.684, 2.721, 14.468], [-0.537, 0.913, 14.531], [-7.1, 0.318, 14.941], [-2.452, 4.826, 14.923], [-5.548, 6.629, 14.974], [-8.998, 4.2, 15.413], [-2.806, 0.643, 15.39], [-5.906, 2.414, 15.399], [-6.236, -1.784, 15.884], [-1.591, 2.714, 15.822], [-4.712, 4.511, 15.872], [-5.047, 0.317, 16.391], [-8.154, 2.088, 16.396], [-3.491, 6.602, 16.349], [-6.956, 4.193, 16.877], [-0.722, 0.602, 16.911], [-3.838, 2.413, 16.877], [-2.652, 4.5, 17.313], [-5.748, 6.286, 17.37], [-7.272, -0.008, 17.356], [-1.447, 6.551, 17.881], [-2.985, 0.3, 17.858], [-6.087, 2.089, 17.864], [-6.443, -2.12, 18.361], [-1.746, 2.402, 18.255], [-4.913, 4.194, 18.31], [-8.311, 1.78, 18.805], [-3.704, 6.287, 18.85], [-5.224, -0.008, 18.862], [-4.001, 2.094, 19.264], [-7.177, 3.869, 19.358], [-0.921, 0.259, 19.322], [-2.822, 4.186, 19.668], [-5.966, 5.961, 19.788], [-7.446, -0.369, 19.825]]}, "structure_relaxed_in_r2scan": {"lattice_angstrom": [[-1.553, 8.069, 0.0], [-7.765, -2.69, 0.0], [0.619, -3.833, 35.079]], "species": ["Ni", "Ni", "Ni", "Ni", "Ni", "Ni", "V", "V", "V", "Ni", "Ni", "Ni", "Ni", "Ni", "Ni", "Ni", "Ni", "Ni", "V", "V", "Ni", "V", "N", "N", "N", "N", "N", "N", "N", "N", "Al", "Al", "Al", "Al", "Al", "Al", "Al", "Al", "N", "N", "N", "N", "N", "N", "N", "N", "Al", "Al", "Al", "Al", "Al", "Al", "Al", "Al", "N", "N", "N", "N", "N", "N", "N", "N", "Al", "Al", "Al", "Al", "Al", "Al", "Al", "Al", "N", "N", "N", "N", "N", "N", "N", "N", "Al", "Al", "Al", "Al", "Al", "Al", "Al", "Al", "N", "N", "N", "N", "N", "N", "N", "N", "Al", "Al", "Al", "Al", "Al", "Al", "Al", "Al", "N", "N", "N", "N", "N", "N", "N", "N", "Al", "Al", "Al", "Al", "Al", "Al", "Al", "Al", "N", "N", "N", "N", "N", "N", "N", "N", "Al", "Al", "Al", "Al", "Al", "Al", "Al", "Al", "N", "N", "N", "N", "N", "N", "N", "N", "Al", "Al", "Al", "Al", "Al", "Al", "Al", "Al", "N", "N", "N", "N", "N", "N", "N", "N", "Al", "Al", "Al", "Al", "Al", "Al", "Al", "Al", "Ni", "Ni", "Ni", "Ni", "Ni", "Ni", "Ni", "Ni", "Ni", "Ni", "V", "V", "V", "Ni", "Ni", "Ni", "Ni", "Ni", "Ni", "Ni", "Ni", "Ni", "V", "V", "V", "Ni", "Ni", "Ni", "Ni", "Ni", "Ni", "Ni", "Ni", "Ni", "V", "V", "V", "Ni", "Ni", "Ni", "Ni", "Ni", "Ni", "Ni", "Ni", "Ni", "V", "V", "V", "Ni", "Ni", "Ni"], "cartesian_positions_angstrom": [[-6.844, 5.556, -14.703], [-3.853, 3.781, -14.68], [-0.757, 1.967, -14.647], [-2.585, 5.893, -14.425], [-4.15, -0.395, -14.335], [-7.292, 1.386, -14.169], [-9.05, 5.21, -13.922], [-3.04, 1.738, -13.772], [-6.073, 3.493, -13.708], [-4.748, 5.596, -13.31], [-1.81, 3.881, -13.277], [-6.43, -0.786, -13.262], [-2.077, -0.328, -13.01], [-5.257, 1.253, -12.855], [-8.074, 3.01, -12.323], [-1.124, 1.81, -12.232], [-4.188, 3.308, -12.245], [-6.86, 5.313, -12.229], [-2.76, 5.697, -12.043], [-4.056, -0.598, -11.939], [-1.593, 7.756, -11.786], [-7.446, 0.795, -11.736], [-7.722, 2.585, -10.361], [-1.43, 2.633, -10.322], [-4.574, 2.784, -10.334], [-6.272, 5.45, -10.264], [-6.244, 0.061, -10.208], [-3.255, -0.049, -10.187], [-3.071, 5.406, -10.22], [-1.562, 8.037, -9.912], [-3.074, 1.8, -9.799], [-4.695, 4.541, -9.747], [-7.748, 4.427, -9.701], [-6.08, 1.865, -9.686], [-1.525, 4.427, -9.69], [-3.179, 7.218, -9.611], [-7.733, -0.934, -9.567], [-4.788, -0.906, -9.498], [-3.095, 1.797, -7.827], [-4.665, 4.5, -7.808], [-6.185, 1.812, -7.782], [-1.545, 4.47, -7.794], [-7.735, 4.44, -7.762], [-3.152, 7.164, -7.719], [-7.757, -0.88, -7.691], [-4.696, -0.903, -7.662], [-4.633, 2.71, -7.202], [-9.311, 5.354, -7.215], [-3.113, 5.372, -7.185], [-7.753, 2.675, -7.172], [-1.564, 2.682, -7.169], [-3.122, 0.02, -7.157], [-6.213, 5.351, -7.147], [-6.228, 0.031, -7.123], [-6.216, 0.013, -5.242], [-7.766, 2.678, -5.273], [-3.111, 0.01, -5.26], [-4.654, 2.694, -5.29], [-6.209, 5.371, -5.255], [0.004, -0.009, -5.287], [-1.563, 2.689, -5.271], [-3.104, 5.371, -5.279], [-7.77, -0.905, -4.689], [-1.554, 4.478, -4.679], [-4.66, -0.897, -4.68], [-6.208, 1.802, -4.674], [-7.769, 4.477, -4.684], [-3.104, 7.172, -4.694], [-3.11, 1.797, -4.675], [-4.654, 4.481, -4.678], [-7.765, -0.897, -2.781], [-1.553, 4.483, -2.781], [-4.659, -0.897, -2.781], [-6.212, 1.793, -2.781], [-7.765, 4.483, -2.781], [-3.106, 7.173, -2.781], [-3.106, 1.793, -2.781], [-4.659, 4.483, -2.781], [-6.212, 0.0, -2.193], [-7.765, 2.69, -2.193], [-3.106, 0.0, -2.193], [-4.659, 2.69, -2.193], [-6.212, 5.38, -2.193], [0.0, 0.0, -2.193], [-1.553, 2.69, -2.193], [-3.106, 5.38, -2.193], [-6.212, 0.0, -0.294], [-7.765, 2.69, -0.294], [-3.106, 0.0, -0.294], [-4.659, 2.69, -0.294], [-6.212, 5.38, -0.294], [0.0, 0.0, -0.294], [-1.553, 2.69, -0.294], [-3.106, 5.38, -0.294], [-7.765, -0.897, 0.294], [-1.553, 4.483, 0.294], [-4.659, -0.897, 0.294], [-6.212, 1.793, 0.294], [-7.765, 4.483, 0.294], [-3.106, 7.173, 0.294], [-3.106, 1.793, 0.294], [-4.659, 4.483, 0.294], [-7.765, -0.897, 2.193], [-1.553, 4.483, 2.193], [-4.659, -0.897, 2.193], [-6.212, 1.793, 2.193], [-7.765, 4.483, 2.193], [-3.106, 7.173, 2.193], [-3.106, 1.793, 2.193], [-4.659, 4.483, 2.193], [-6.212, 0.0, 2.781], [-7.765, 2.69, 2.781], [-3.106, 0.0, 2.781], [-4.659, 2.69, 2.781], [-6.212, 5.38, 2.781], [0.0, 0.0, 2.781], [-1.553, 2.69, 2.781], [-3.106, 5.38, 2.781], [-6.204, 0.002, 4.685], [-7.763, 2.692, 4.684], [-3.109, -0.002, 4.674], [-4.66, 2.69, 4.681], [-6.213, 5.375, 4.686], [0.004, -0.002, 4.684], [-1.553, 2.69, 4.682], [-3.112, 5.38, 4.677], [-7.758, -0.894, 5.26], [-1.557, 4.49, 5.262], [-4.653, -0.904, 5.275], [-6.21, 1.797, 5.277], [-7.763, 4.481, 5.284], [-3.111, 7.174, 5.261], [-3.111, 1.788, 5.265], [-4.66, 4.48, 5.278], [-3.115, 7.18, 7.152], [-1.563, 4.501, 7.156], [-7.751, -0.888, 7.155], [-3.111, 1.781, 7.159], [-6.209, 1.798, 7.186], [-4.644, -0.919, 7.182], [-4.659, 4.477, 7.184], [-7.769, 4.478, 7.205], [-1.558, 2.7, 7.709], [-6.187, -0.003, 7.748], [-0.027, 0.011, 7.736], [-7.776, 2.671, 7.775], [-4.642, 2.686, 7.783], [-3.114, 5.399, 7.766], [-3.102, -0.004, 7.781], [-6.203, 5.362, 7.79], [-1.543, 2.708, 9.565], [-6.143, -0.006, 9.644], [-0.052, 0.038, 9.637], [-3.14, 5.432, 9.656], [-7.799, 2.656, 9.69], [-4.622, 2.666, 9.689], [-3.099, -0.009, 9.694], [-6.222, 5.332, 9.733], [-7.867, 4.497, 10.168], [-7.75, -0.807, 10.192], [-6.162, 1.776, 10.277], [-3.013, 1.778, 10.313], [-1.666, 4.422, 10.312], [-4.638, -0.927, 10.338], [-4.596, 4.454, 10.378], [-3.112, 7.195, 10.356], [-7.735, 2.76, 11.763], [-6.443, 4.973, 12.04], [-3.418, 3.176, 12.229], [-0.449, 1.182, 12.306], [-6.914, 0.564, 12.498], [-2.268, 5.25, 12.546], [-3.772, -1.003, 12.594], [-2.663, 1.054, 13.006], [-5.689, 2.741, 13.025], [-8.753, 4.556, 13.038], [-1.372, 3.11, 13.347], [-6.011, -1.398, 13.417], [-4.479, 4.947, 13.443], [-3.269, 7.005, 13.894], [-4.88, 0.672, 13.992], [-7.94, 2.436, 14.031], [-6.739, 4.529, 14.408], [-3.692, 2.72, 14.509], [-0.545, 0.909, 14.592], [-7.098, 0.337, 14.987], [-2.441, 4.848, 14.958], [-5.547, 6.648, 14.989], [-8.983, 4.219, 15.442], [-2.804, 0.652, 15.431], [-5.904, 2.442, 15.433], [-6.237, -1.781, 15.921], [-1.6, 2.714, 15.861], [-4.715, 4.518, 15.897], [-5.055, 0.318, 16.421], [-8.16, 2.082, 16.414], [-3.498, 6.598, 16.367], [-6.96, 4.191, 16.913], [-0.725, 0.596, 16.963], [-3.847, 2.42, 16.918], [-2.656, 4.5, 17.342], [-5.748, 6.287, 17.38], [-7.279, -0.019, 17.386], [-1.451, 6.542, 17.904], [-2.994, 0.292, 17.893], [-6.101, 2.084, 17.89], [-6.449, -2.135, 18.39], [-1.758, 2.397, 18.285], [-4.926, 4.187, 18.338], [-8.322, 1.77, 18.826], [-3.714, 6.276, 18.875], [-5.243, -0.021, 18.888], [-4.018, 2.07, 19.29], [-7.183, 3.849, 19.373], [-0.935, 0.247, 19.351], [-2.842, 4.161, 19.701], [-5.983, 5.944, 19.815], [-7.461, -0.379, 19.868]]}}, {"contact_face": "(101)", "contact_strains_percent": [3.4, -6.7], "area_angstrom2": 66.8, "formula": "Al72N72Ni54V20", "electron_barrier_eV": 2.93, "hole_barrier_eV": 2.68, "interface_energy_J_per_m2": 2.8, "rough_electron_barrier_at_the_opposite_face_eV": 2.49, "k_mesh": [4, 4, 1], "largest_force_eV_per_angstrom": 0.069, "relaxation_settled": true, "thickest_mixed_layer_angstrom": 0.0, "contact_atoms": 74, "contact_atoms_over_3.6_angstrom_from_the_semiconductors": 46, "structure_from_the_learned_potential": {"lattice_angstrom": [[6.212, 0.0, 0.0], [0.0, 10.759, 0.0], [-2.772, -3.145, 35.119]], "species": ["V", "V", "V", "V", "V", "Ni", "Ni", "Ni", "Ni", "Ni", "Ni", "Ni", "Ni", "Ni", "Ni", "Ni", "Ni", "Ni", "Ni", "V", "V", "V", "V", "Ni", "V", "N", "N", "N", "N", "N", "N", "N", "N", "Al", "Al", "Al", "Al", "Al", "Al", "Al", "Al", "N", "N", "N", "N", "N", "N", "N", "N", "Al", "Al", "Al", "Al", "Al", "Al", "Al", "Al", "N", "N", "N", "N", "N", "N", "N", "N", "Al", "Al", "Al", "Al", "Al", "Al", "Al", "Al", "N", "N", "N", "N", "N", "N", "N", "N", "Al", "Al", "Al", "Al", "Al", "Al", "Al", "Al", "N", "N", "N", "N", "N", "N", "N", "N", "Al", "Al", "Al", "Al", "Al", "Al", "Al", "Al", "N", "N", "N", "N", "N", "N", "N", "N", "Al", "Al", "Al", "Al", "Al", "Al", "Al", "Al", "N", "N", "N", "N", "N", "N", "N", "N", "Al", "Al", "Al", "Al", "Al", "Al", "Al", "Al", "N", "N", "N", "N", "N", "N", "N", "N", "Al", "Al", "Al", "Al", "Al", "Al", "Al", "Al", "N", "N", "N", "N", "N", "N", "N", "N", "Al", "Al", "Al", "Al", "Al", "Al", "Al", "Al", "Ni", "Ni", "Ni", "Ni", "Ni", "Ni", "Ni", "Ni", "Ni", "V", "V", "V", "V", "V", "Ni", "Ni", "Ni", "Ni", "Ni", "Ni", "Ni", "Ni", "Ni", "Ni", "Ni", "Ni", "Ni", "Ni", "Ni", "V", "V", "V", "V", "V", "Ni", "Ni", "Ni", "Ni", "Ni", "Ni", "Ni", "Ni", "Ni", "Ni", "Ni", "Ni", "Ni", "Ni", "Ni"], "cartesian_positions_angstrom": [[1.338, 2.365, -15.241], [2.588, 6.649, -15.219], [0.076, 8.759, -15.166], [3.714, 0.23, -15.142], [5.138, 4.454, -15.019], [6.051, 0.37, -14.488], [4.84, 6.813, -14.394], [3.517, 2.63, -14.378], [2.179, 9.125, -14.275], [1.154, 4.628, -14.289], [0.854, 6.952, -13.656], [4.631, 9.297, -13.532], [6.012, 2.641, -13.483], [3.385, 4.987, -13.472], [1.923, 0.89, -13.417], [4.366, 0.93, -12.923], [3.132, 7.383, -12.919], [5.727, 5.147, -12.5], [1.904, 3.249, -12.298], [0.201, 10.392, -12.203], [4.248, 3.153, -12.146], [2.952, 10.093, -12.061], [5.218, 7.625, -12.049], [1.306, 8.373, -11.898], [1.857, 5.674, -11.853], [0.06, 5.4, -10.371], [1.56, 2.7, -10.338], [4.61, 2.74, -10.315], [6.204, 0.004, -10.312], [3.117, 10.676, -10.245], [2.998, 5.406, -10.219], [4.73, 8.004, -10.212], [1.566, 8.065, -10.046], [-0.003, 1.832, -9.802], [3.068, 1.774, -9.75], [4.649, 4.56, -9.738], [4.696, 9.828, -9.658], [3.131, 7.179, -9.619], [1.529, 9.863, -9.601], [1.517, 4.397, -9.594], [0.061, 7.117, -9.553], [6.204, 1.798, -7.866], [4.66, 4.502, -7.836], [3.102, 1.784, -7.838], [4.671, 9.854, -7.784], [3.124, 7.176, -7.74], [1.535, 4.469, -7.741], [1.545, 9.883, -7.739], [0.006, 7.15, -7.706], [4.654, 2.693, -7.229], [1.546, 2.661, -7.186], [3.115, 0.009, -7.173], [6.204, 0.027, -7.17], [3.106, 5.375, -7.168], [1.564, 8.075, -7.143], [4.667, 8.069, -7.133], [6.198, 5.358, -7.129], [-0.004, 0.01, -5.285], [3.111, 0.004, -5.286], [1.55, 2.677, -5.295], [6.206, 5.369, -5.26], [4.658, 2.69, -5.32], [3.107, 5.372, -5.282], [1.556, 8.072, -5.265], [4.662, 8.074, -5.26], [4.66, 9.868, -4.668], [1.553, 9.869, -4.676], [6.206, 1.798, -4.676], [4.653, 4.473, -4.67], [3.109, 1.795, -4.681], [1.554, 4.472, -4.675], [6.214, 7.171, -4.666], [3.107, 7.17, -4.668], [4.659, 9.863, -2.781], [1.553, 9.863, -2.781], [6.212, 1.793, -2.781], [4.659, 4.483, -2.781], [3.106, 1.793, -2.781], [1.553, 4.483, -2.781], [6.212, 7.173, -2.781], [3.106, 7.173, -2.781], [0.0, 0.0, -2.193], [3.106, 0.0, -2.193], [1.553, 2.69, -2.193], [6.212, 5.38, -2.193], [4.659, 2.69, -2.193], [3.106, 5.38, -2.193], [1.553, 8.069, -2.193], [4.659, 8.069, -2.193], [0.0, 0.0, -0.294], [3.106, 0.0, -0.294], [1.553, 2.69, -0.294], [6.212, 5.38, -0.294], [4.659, 2.69, -0.294], [3.106, 5.38, -0.294], [1.553, 8.069, -0.294], [4.659, 8.069, -0.294], [4.659, 9.863, 0.294], [1.553, 9.863, 0.294], [6.212, 1.793, 0.294], [4.659, 4.483, 0.294], [3.106, 1.793, 0.294], [1.553, 4.483, 0.294], [6.212, 7.173, 0.294], [3.106, 7.173, 0.294], [4.659, 9.863, 2.193], [1.553, 9.863, 2.193], [6.212, 1.793, 2.193], [4.659, 4.483, 2.193], [3.106, 1.793, 2.193], [1.553, 4.483, 2.193], [6.212, 7.173, 2.193], [3.106, 7.173, 2.193], [0.0, 0.0, 2.781], [3.106, 0.0, 2.781], [1.553, 2.69, 2.781], [6.212, 5.38, 2.781], [4.659, 2.69, 2.781], [3.106, 5.38, 2.781], [1.553, 8.069, 2.781], [4.659, 8.069, 2.781], [0.001, -0.005, 4.681], [3.101, -0.005, 4.685], [1.557, 2.691, 4.681], [6.216, 5.382, 4.693], [4.659, 2.691, 4.69], [3.107, 5.388, 4.686], [1.552, 8.069, 4.692], [4.653, 8.066, 4.696], [4.657, 9.865, 5.26], [1.549, 9.86, 5.275], [6.218, 1.787, 5.249], [4.656, 4.49, 5.257], [3.105, 1.786, 5.26], [1.563, 4.483, 5.257], [6.212, 7.178, 5.27], [3.098, 7.175, 5.282], [0.014, 1.785, 7.147], [4.656, 9.87, 7.163], [3.109, 1.779, 7.172], [1.578, 4.482, 7.168], [4.656, 4.498, 7.17], [6.209, 7.182, 7.19], [1.543, 9.858, 7.197], [3.086, 7.178, 7.223], [4.678, 2.686, 7.681], [0.021, 5.373, 7.709], [1.554, 2.685, 7.728], [4.653, 8.093, 7.74], [3.106, 10.743, 7.753], [6.198, 0.005, 7.763], [3.11, 5.379, 7.774], [1.529, 8.083, 7.791], [4.695, 2.688, 9.569], [0.047, 5.354, 9.601], [1.574, 2.678, 9.64], [4.646, 8.108, 9.648], [6.17, 0.008, 9.68], [3.117, 10.729, 9.688], [3.132, 5.389, 9.758], [1.495, 8.093, 9.768], [3.177, 1.81, 10.135], [4.745, 4.439, 10.204], [6.099, 7.099, 10.235], [3.117, 7.258, 10.256], [0.0, 1.788, 10.315], [1.539, 4.441, 10.36], [1.517, 9.947, 10.368], [4.664, 9.866, 10.386], [3.314, 5.516, 11.893], [1.219, 7.874, 11.925], [2.101, 1.175, 12.115], [5.973, 3.452, 12.135], [5.685, 5.932, 12.638], [4.456, 1.448, 12.668], [0.655, 10.144, 12.714], [3.428, 7.89, 12.733], [1.997, 3.625, 12.786], [3.01, 10.23, 13.394], [5.538, 8.245, 13.393], [4.197, 3.858, 13.454], [1.681, 5.998, 13.471], [0.436, 1.719, 13.556], [3.946, 6.165, 14.298], [1.53, 8.382, 14.287], [5.186, 10.55, 14.33], [2.743, 1.906, 14.347], [0.223, 4.157, 14.378], [1.274, 10.752, 15.097], [6.183, 6.512, 15.098], [3.772, 8.589, 15.103], [2.482, 4.295, 15.15], [4.963, 2.179, 15.146], [6.009, 8.854, 15.906], [2.247, 6.682, 15.914], [1.017, 2.393, 15.935], [3.506, 0.227, 15.931], [4.725, 4.552, 15.96], [4.469, 6.908, 16.718], [0.756, 4.762, 16.756], [5.744, 0.455, 16.725], [2.021, 9.059, 16.704], [3.247, 2.599, 16.727], [0.498, 7.115, 17.513], [2.97, 4.973, 17.561], [1.761, 0.671, 17.524], [4.234, 9.271, 17.51], [5.496, 2.815, 17.525], [0.283, 9.503, 18.305], [2.731, 7.353, 18.332], [1.55, 3.035, 18.344], [4.018, 0.906, 18.346], [5.228, 5.215, 18.345], [5.009, 7.592, 19.112], [1.247, 5.464, 19.21], [0.099, 1.165, 19.16], [2.513, 9.765, 19.144], [3.8, 3.24, 19.143]]}, "structure_relaxed_in_r2scan": {"lattice_angstrom": [[6.212, 0.0, 0.0], [0.0, 10.759, 0.0], [-2.774, -3.125, 35.152]], "species": ["V", "V", "V", "V", "V", "Ni", "Ni", "Ni", "Ni", "Ni", "Ni", "Ni", "Ni", "Ni", "Ni", "Ni", "Ni", "Ni", "Ni", "V", "V", "V", "V", "Ni", "V", "N", "N", "N", "N", "N", "N", "N", "N", "Al", "Al", "Al", "Al", "Al", "Al", "Al", "Al", "N", "N", "N", "N", "N", "N", "N", "N", "Al", "Al", "Al", "Al", "Al", "Al", "Al", "Al", "N", "N", "N", "N", "N", "N", "N", "N", "Al", "Al", "Al", "Al", "Al", "Al", "Al", "Al", "N", "N", "N", "N", "N", "N", "N", "N", "Al", "Al", "Al", "Al", "Al", "Al", "Al", "Al", "N", "N", "N", "N", "N", "N", "N", "N", "Al", "Al", "Al", "Al", "Al", "Al", "Al", "Al", "N", "N", "N", "N", "N", "N", "N", "N", "Al", "Al", "Al", "Al", "Al", "Al", "Al", "Al", "N", "N", "N", "N", "N", "N", "N", "N", "Al", "Al", "Al", "Al", "Al", "Al", "Al", "Al", "N", "N", "N", "N", "N", "N", "N", "N", "Al", "Al", "Al", "Al", "Al", "Al", "Al", "Al", "N", "N", "N", "N", "N", "N", "N", "N", "Al", "Al", "Al", "Al", "Al", "Al", "Al", "Al", "Ni", "Ni", "Ni", "Ni", "Ni", "Ni", "Ni", "Ni", "Ni", "V", "V", "V", "V", "V", "Ni", "Ni", "Ni", "Ni", "Ni", "Ni", "Ni", "Ni", "Ni", "Ni", "Ni", "Ni", "Ni", "Ni", "Ni", "V", "V", "V", "V", "V", "Ni", "Ni", "Ni", "Ni", "Ni", "Ni", "Ni", "Ni", "Ni", "Ni", "Ni", "Ni", "Ni", "Ni", "Ni"], "cartesian_positions_angstrom": [[1.341, 2.342, -15.242], [2.583, 6.62, -15.217], [0.082, 8.761, -15.189], [3.724, 0.203, -15.172], [5.147, 4.432, -15.042], [6.072, 0.347, -14.494], [4.842, 6.776, -14.405], [3.52, 2.622, -14.383], [2.19, 9.137, -14.26], [1.164, 4.635, -14.294], [0.846, 7.012, -13.652], [4.679, 9.26, -13.524], [6.018, 2.674, -13.494], [3.395, 4.977, -13.45], [1.938, 0.861, -13.413], [4.403, 0.917, -12.969], [3.133, 7.384, -12.928], [5.744, 5.16, -12.531], [1.928, 3.228, -12.302], [0.187, 10.382, -12.207], [4.239, 3.084, -12.146], [3.001, 10.128, -12.073], [5.157, 7.558, -12.028], [1.327, 8.391, -11.88], [1.899, 5.669, -11.872], [0.049, 5.403, -10.338], [1.567, 2.702, -10.315], [4.611, 2.747, -10.303], [6.213, -0.002, -10.303], [3.12, 10.681, -10.23], [2.988, 5.412, -10.19], [4.736, 8.0, -10.181], [1.558, 8.084, -10.016], [-0.001, 1.829, -9.816], [3.07, 1.772, -9.745], [4.64, 4.572, -9.74], [4.701, 9.824, -9.659], [3.121, 7.19, -9.626], [1.535, 9.87, -9.599], [1.509, 4.404, -9.6], [0.066, 7.122, -9.544], [6.204, 1.8, -7.85], [4.654, 4.502, -7.816], [3.104, 1.786, -7.817], [4.673, 9.856, -7.765], [3.122, 7.179, -7.722], [1.53, 4.47, -7.726], [1.548, 9.889, -7.718], [0.008, 7.149, -7.682], [4.655, 2.696, -7.234], [1.545, 2.664, -7.194], [3.118, 0.012, -7.176], [6.206, 0.03, -7.174], [3.1, 5.378, -7.177], [1.565, 8.079, -7.152], [4.667, 8.069, -7.139], [6.195, 5.359, -7.132], [-0.005, 0.013, -5.275], [3.113, 0.006, -5.276], [1.551, 2.679, -5.288], [6.204, 5.371, -5.249], [4.658, 2.693, -5.31], [3.105, 5.376, -5.274], [1.556, 8.076, -5.257], [4.662, 8.076, -5.252], [4.661, 9.869, -4.674], [1.554, 9.872, -4.684], [6.206, 1.8, -4.683], [4.652, 4.476, -4.677], [3.109, 1.795, -4.688], [1.553, 4.474, -4.683], [6.215, 7.173, -4.675], [3.107, 7.172, -4.677], [4.659, 9.863, -2.781], [1.553, 9.863, -2.781], [6.212, 1.793, -2.781], [4.659, 4.483, -2.781], [3.106, 1.793, -2.781], [1.553, 4.483, -2.781], [6.212, 7.173, -2.781], [3.106, 7.173, -2.781], [0.0, 0.0, -2.193], [3.106, 0.0, -2.193], [1.553, 2.69, -2.193], [6.212, 5.38, -2.193], [4.659, 2.69, -2.193], [3.106, 5.38, -2.193], [1.553, 8.069, -2.193], [4.659, 8.069, -2.193], [0.0, 0.0, -0.294], [3.106, 0.0, -0.294], [1.553, 2.69, -0.294], [6.212, 5.38, -0.294], [4.659, 2.69, -0.294], [3.106, 5.38, -0.294], [1.553, 8.069, -0.294], [4.659, 8.069, -0.294], [4.659, 9.863, 0.294], [1.553, 9.863, 0.294], [6.212, 1.793, 0.294], [4.659, 4.483, 0.294], [3.106, 1.793, 0.294], [1.553, 4.483, 0.294], [6.212, 7.173, 0.294], [3.106, 7.173, 0.294], [4.659, 9.863, 2.193], [1.553, 9.863, 2.193], [6.212, 1.793, 2.193], [4.659, 4.483, 2.193], [3.106, 1.793, 2.193], [1.553, 4.483, 2.193], [6.212, 7.173, 2.193], [3.106, 7.173, 2.193], [0.0, 0.0, 2.781], [3.106, 0.0, 2.781], [1.553, 2.69, 2.781], [6.212, 5.38, 2.781], [4.659, 2.69, 2.781], [3.106, 5.38, 2.781], [1.553, 8.069, 2.781], [4.659, 8.069, 2.781], [-0.0, -0.004, 4.674], [3.101, -0.005, 4.678], [1.558, 2.691, 4.673], [6.217, 5.382, 4.684], [4.659, 2.692, 4.681], [3.108, 5.389, 4.676], [1.552, 8.07, 4.684], [4.653, 8.066, 4.688], [4.657, 9.864, 5.269], [1.548, 9.86, 5.284], [6.219, 1.788, 5.256], [4.656, 4.491, 5.264], [3.104, 1.785, 5.266], [1.565, 4.483, 5.266], [6.212, 7.178, 5.277], [3.098, 7.174, 5.292], [0.014, 1.786, 7.14], [4.655, 9.865, 7.162], [3.108, 1.775, 7.162], [1.581, 4.479, 7.163], [4.656, 4.498, 7.162], [6.209, 7.178, 7.18], [1.54, 9.859, 7.192], [3.087, 7.176, 7.212], [4.675, 2.686, 7.695], [0.023, 5.37, 7.725], [1.556, 2.682, 7.75], [4.654, 8.086, 7.762], [3.103, 10.741, 7.773], [6.196, 0.009, 7.784], [3.111, 5.381, 7.804], [1.53, 8.082, 7.815], [4.692, 2.687, 9.558], [0.055, 5.348, 9.597], [1.58, 2.672, 9.642], [4.656, 8.1, 9.653], [6.169, 0.022, 9.681], [3.116, 10.728, 9.686], [3.136, 5.398, 9.758], [1.501, 8.101, 9.752], [3.188, 1.81, 10.162], [4.754, 4.431, 10.225], [6.113, 7.087, 10.254], [3.116, 7.267, 10.301], [-0.002, 1.8, 10.35], [1.553, 4.437, 10.372], [1.513, 9.951, 10.386], [4.667, 9.863, 10.369], [3.346, 5.491, 11.924], [1.19, 7.866, 11.964], [2.103, 1.179, 12.121], [5.98, 3.493, 12.145], [5.725, 5.95, 12.67], [4.456, 1.503, 12.678], [0.684, 10.133, 12.743], [3.41, 7.901, 12.757], [1.989, 3.64, 12.807], [2.999, 10.232, 13.396], [5.534, 8.242, 13.402], [4.193, 3.844, 13.46], [1.7, 6.012, 13.485], [0.437, 1.714, 13.529], [3.95, 6.147, 14.316], [1.518, 8.371, 14.33], [5.18, 10.562, 14.323], [2.739, 1.91, 14.368], [0.221, 4.171, 14.408], [1.27, 10.753, 15.11], [6.18, 6.519, 15.131], [3.765, 8.58, 15.122], [2.479, 4.292, 15.184], [4.974, 2.185, 15.153], [5.994, 8.872, 15.928], [2.251, 6.672, 15.937], [1.017, 2.389, 15.956], [3.503, 0.22, 15.939], [4.719, 4.555, 15.992], [4.465, 6.907, 16.738], [0.746, 4.75, 16.774], [5.74, 0.46, 16.727], [2.017, 9.052, 16.717], [3.252, 2.593, 16.738], [0.495, 7.105, 17.527], [2.956, 4.967, 17.589], [1.754, 0.653, 17.536], [4.22, 9.268, 17.533], [5.495, 2.812, 17.541], [0.272, 9.507, 18.309], [2.735, 7.348, 18.349], [1.553, 3.027, 18.367], [4.013, 0.908, 18.362], [5.219, 5.202, 18.366], [5.017, 7.597, 19.126], [1.238, 5.453, 19.245], [0.095, 1.164, 19.182], [2.511, 9.758, 19.176], [3.803, 3.253, 19.17]]}}, {"contact_face": "(110)", "contact_strains_percent": [0.2, -5.2], "area_angstrom2": 66.8, "formula": "Al72N72Ni60V21", "electron_barrier_eV": 3.14, "hole_barrier_eV": 2.47, "interface_energy_J_per_m2": 2.69, "rough_electron_barrier_at_the_opposite_face_eV": 2.38, "k_mesh": [4, 4, 1], "largest_force_eV_per_angstrom": 0.034, "relaxation_settled": true, "thickest_mixed_layer_angstrom": 0.0, "contact_atoms": 81, "contact_atoms_over_3.6_angstrom_from_the_semiconductors": 53, "structure_from_the_learned_potential": {"lattice_angstrom": [[-1.553, 8.069, 0.0], [-7.765, -2.69, 0.0], [-1.563, 0.66, 36.024]], "species": ["Ni", "V", "V", "Ni", "V", "Ni", "V", "Ni", "Ni", "Ni", "Ni", "Ni", "Ni", "Ni", "Ni", "Ni", "Ni", "Ni", "V", "Ni", "V", "Ni", "V", "V", "V", "N", "N", "N", "N", "N", "N", "N", "N", "Al", "Al", "Al", "Al", "Al", "Al", "Al", "Al", "N", "N", "N", "N", "N", "N", "N", "N", "Al", "Al", "Al", "Al", "Al", "Al", "Al", "Al", "N", "N", "N", "N", "N", "N", "N", "N", "Al", "Al", "Al", "Al", "Al", "Al", "Al", "Al", "N", "N", "N", "N", "N", "N", "N", "N", "Al", "Al", "Al", "Al", "Al", "Al", "Al", "Al", "N", "N", "N", "N", "N", "N", "N", "N", "Al", "Al", "Al", "Al", "Al", "Al", "Al", "Al", "N", "N", "N", "N", "N", "N", "N", "N", "Al", "Al", "Al", "Al", "Al", "Al", "Al", "Al", "N", "N", "N", "N", "N", "N", "N", "N", "Al", "Al", "Al", "Al", "Al", "Al", "Al", "Al", "N", "N", "N", "N", "N", "N", "N", "N", "Al", "Al", "Al", "Al", "Al", "Al", "Al", "Al", "N", "N", "N", "N", "N", "N", "N", "N", "Al", "Al", "Al", "Al", "Al", "Al", "Al", "Al", "Ni", "Ni", "Ni", "Ni", "Ni", "Ni", "Ni", "Ni", "Ni", "Ni", "Ni", "Ni", "V", "V", "V", "V", "Ni", "Ni", "Ni", "Ni", "Ni", "Ni", "Ni", "Ni", "Ni", "Ni", "Ni", "Ni", "V", "V", "V", "V", "Ni", "Ni", "Ni", "Ni", "Ni", "Ni", "Ni", "Ni", "Ni", "Ni", "Ni", "Ni", "V", "V", "V", "V", "Ni", "Ni", "Ni", "Ni", "Ni", "Ni", "Ni", "Ni"], "cartesian_positions_angstrom": [[-0.768, 0.708, -14.925], [-4.132, 7.158, -14.884], [-6.712, -0.345, -14.874], [-5.888, 5.427, -14.884], [-3.254, 3.096, -14.838], [-4.944, 1.386, -14.833], [-7.559, 3.681, -14.795], [-1.517, 4.715, -14.536], [-2.049, 6.858, -13.655], [-6.964, 1.609, -13.595], [-0.976, 2.576, -13.587], [-3.893, 5.216, -13.576], [-7.98, 5.707, -13.56], [-2.853, 1.089, -13.568], [-4.623, -0.634, -13.543], [-5.434, 3.418, -13.511], [-3.046, 3.246, -12.517], [-7.866, 3.432, -12.357], [-6.041, 5.372, -12.309], [-6.63, -0.378, -12.196], [-4.816, 1.567, -12.205], [-2.594, -0.797, -12.157], [-0.552, 0.525, -12.127], [-2.431, 5.46, -11.838], [-8.422, 1.062, -11.669], [-6.187, 5.349, -10.376], [-4.649, 2.594, -10.366], [-3.085, -0.003, -10.331], [-7.858, 2.633, -10.308], [-6.206, 0.04, -10.292], [-0.061, 0.06, -10.275], [-1.483, 2.775, -10.153], [-3.082, 5.387, -10.071], [-7.798, 4.481, -9.799], [-4.64, -0.885, -9.768], [-4.658, 4.406, -9.735], [-3.06, 1.781, -9.726], [-6.224, 1.806, -9.67], [-3.149, 7.217, -9.612], [-7.712, -0.866, -9.604], [-1.581, 4.509, -9.412], [-7.772, 4.475, -7.868], [-4.657, -0.902, -7.846], [-4.672, 4.458, -7.829], [-3.095, 1.793, -7.814], [-6.221, 1.8, -7.793], [-7.748, -0.9, -7.743], [-3.109, 7.184, -7.744], [-1.552, 4.489, -7.616], [-6.221, 5.375, -7.221], [-4.652, 2.682, -7.184], [-3.122, 0.005, -7.178], [-9.304, 5.369, -7.166], [-6.192, -0.001, -7.172], [-3.148, 5.387, -7.138], [-7.743, 2.716, -7.133], [-1.551, 2.662, -7.127], [-6.204, 0.001, -5.286], [-7.752, 2.7, -5.262], [-3.114, 0.002, -5.289], [-4.656, 2.689, -5.294], [-6.217, 5.379, -5.316], [0.008, -0.008, -5.282], [-1.554, 2.675, -5.256], [-3.125, 5.381, -5.263], [-7.757, -0.902, -4.67], [-1.556, 4.484, -4.677], [-4.658, -0.901, -4.676], [-6.204, 1.792, -4.669], [-7.76, 4.488, -4.664], [-3.11, 7.177, -4.673], [-3.111, 1.789, -4.666], [-4.671, 4.48, -4.673], [-7.765, -0.897, -2.781], [-1.553, 4.483, -2.781], [-4.659, -0.897, -2.781], [-6.212, 1.793, -2.781], [-7.765, 4.483, -2.781], [-3.106, 7.173, -2.781], [-3.106, 1.793, -2.781], [-4.659, 4.483, -2.781], [-6.212, 0.0, -2.193], [-7.765, 2.69, -2.193], [-3.106, 0.0, -2.193], [-4.659, 2.69, -2.193], [-6.212, 5.38, -2.193], [0.0, 0.0, -2.193], [-1.553, 2.69, -2.193], [-3.106, 5.38, -2.193], [-6.212, 0.0, -0.294], [-7.765, 2.69, -0.294], [-3.106, 0.0, -0.294], [-4.659, 2.69, -0.294], [-6.212, 5.38, -0.294], [0.0, 0.0, -0.294], [-1.553, 2.69, -0.294], [-3.106, 5.38, -0.294], [-7.765, -0.897, 0.294], [-1.553, 4.483, 0.294], [-4.659, -0.897, 0.294], [-6.212, 1.793, 0.294], [-7.765, 4.483, 0.294], [-3.106, 7.173, 0.294], [-3.106, 1.793, 0.294], [-4.659, 4.483, 0.294], [-7.765, -0.897, 2.193], [-1.553, 4.483, 2.193], [-4.659, -0.897, 2.193], [-6.212, 1.793, 2.193], [-7.765, 4.483, 2.193], [-3.106, 7.173, 2.193], [-3.106, 1.793, 2.193], [-4.659, 4.483, 2.193], [-6.212, 0.0, 2.781], [-7.765, 2.69, 2.781], [-3.106, 0.0, 2.781], [-4.659, 2.69, 2.781], [-6.212, 5.38, 2.781], [0.0, 0.0, 2.781], [-1.553, 2.69, 2.781], [-3.106, 5.38, 2.781], [-6.212, 0.0, 4.685], [-7.761, 2.688, 4.687], [-3.111, 0.0, 4.686], [-4.663, 2.689, 4.684], [-6.214, 5.385, 4.684], [0.001, 0.003, 4.691], [-1.55, 2.686, 4.691], [-3.107, 5.381, 4.684], [-7.757, -0.894, 5.276], [-1.554, 4.483, 5.258], [-4.663, -0.893, 5.273], [-6.21, 1.788, 5.272], [-7.762, 4.482, 5.262], [-3.109, 7.176, 5.263], [-3.111, 1.794, 5.264], [-4.664, 4.483, 5.259], [-4.669, 4.486, 7.16], [-1.557, 4.482, 7.163], [-7.758, 4.477, 7.169], [-3.116, 1.799, 7.169], [-3.11, 7.182, 7.171], [-6.208, 1.779, 7.19], [-4.666, -0.887, 7.19], [-7.745, -0.89, 7.203], [-1.56, 2.687, 7.723], [-3.118, 5.379, 7.723], [-9.308, 5.37, 7.735], [-7.764, 2.681, 7.733], [-6.211, 5.387, 7.752], [-3.112, 0.011, 7.753], [-4.668, 2.702, 7.755], [-6.197, 0.006, 7.801], [-3.122, 5.376, 9.624], [-1.562, 2.666, 9.629], [-7.776, 2.66, 9.64], [-9.296, 5.354, 9.651], [-6.222, 5.399, 9.661], [-3.104, 0.028, 9.664], [-4.684, 2.722, 9.672], [-6.189, 0.009, 9.82], [-1.594, 4.452, 10.204], [-3.105, 7.166, 10.217], [-7.795, -0.918, 10.222], [-7.76, 4.452, 10.258], [-3.121, 1.818, 10.282], [-4.665, 4.503, 10.322], [-6.22, 1.862, 10.36], [-4.571, -0.908, 10.393], [-6.272, 0.014, 12.133], [-2.688, 3.433, 12.379], [-4.447, 1.742, 12.385], [-5.19, 5.72, 12.408], [-8.688, 2.426, 12.417], [-0.269, 0.976, 12.452], [-6.895, 4.041, 12.47], [-1.973, -0.683, 12.537], [-4.144, -0.302, 13.47], [-0.577, 3.048, 13.498], [-9.084, 4.392, 13.571], [-4.798, 3.722, 13.577], [-5.829, -1.995, 13.552], [-6.582, 2.01, 13.578], [-2.352, 1.395, 13.611], [-3.067, 5.399, 13.627], [-6.218, 0.016, 14.804], [-5.24, 5.757, 14.891], [-4.459, 1.698, 14.898], [-2.693, 3.38, 14.914], [-8.705, 2.365, 14.913], [-0.197, 1.033, 14.911], [-6.964, 4.054, 14.91], [-1.944, -0.636, 14.944], [-5.816, -1.987, 16.111], [-2.324, 1.372, 16.162], [-6.586, 2.032, 16.128], [-3.095, 5.405, 16.15], [-0.567, 3.042, 16.096], [-4.84, 3.731, 16.1], [-1.351, 7.078, 16.108], [-4.077, -0.309, 16.085], [-0.178, 1.019, 17.398], [-4.464, 1.717, 17.391], [-0.962, 5.061, 17.402], [-5.23, 5.747, 17.393], [-6.203, 0.022, 17.375], [-2.712, 3.393, 17.419], [-6.978, 4.059, 17.402], [-1.929, -0.656, 17.429], [-4.067, -0.307, 18.637], [-0.575, 3.044, 18.638], [-4.845, 3.75, 18.651], [-1.343, 7.064, 18.663], [-6.598, 2.052, 18.659], [-3.096, 5.402, 18.736], [-5.809, -2.003, 18.646], [-2.321, 1.366, 18.67], [-6.207, 0.032, 19.863], [-2.697, 3.416, 19.923], [-6.974, 4.059, 19.926], [-1.932, -0.69, 19.926], [-4.452, 1.736, 19.884], [-0.937, 5.051, 19.943], [-5.251, 5.761, 19.949], [-0.196, 1.002, 19.893]]}, "structure_relaxed_in_r2scan": {"lattice_angstrom": [[-1.553, 8.069, 0.0], [-7.765, -2.69, 0.0], [-1.569, 0.62, 36.072]], "species": ["Ni", "V", "V", "Ni", "V", "Ni", "V", "Ni", "Ni", "Ni", "Ni", "Ni", "Ni", "Ni", "Ni", "Ni", "Ni", "Ni", "V", "Ni", "V", "Ni", "V", "V", "V", "N", "N", "N", "N", "N", "N", "N", "N", "Al", "Al", "Al", "Al", "Al", "Al", "Al", "Al", "N", "N", "N", "N", "N", "N", "N", "N", "Al", "Al", "Al", "Al", "Al", "Al", "Al", "Al", "N", "N", "N", "N", "N", "N", "N", "N", "Al", "Al", "Al", "Al", "Al", "Al", "Al", "Al", "N", "N", "N", "N", "N", "N", "N", "N", "Al", "Al", "Al", "Al", "Al", "Al", "Al", "Al", "N", "N", "N", "N", "N", "N", "N", "N", "Al", "Al", "Al", "Al", "Al", "Al", "Al", "Al", "N", "N", "N", "N", "N", "N", "N", "N", "Al", "Al", "Al", "Al", "Al", "Al", "Al", "Al", "N", "N", "N", "N", "N", "N", "N", "N", "Al", "Al", "Al", "Al", "Al", "Al", "Al", "Al", "N", "N", "N", "N", "N", "N", "N", "N", "Al", "Al", "Al", "Al", "Al", "Al", "Al", "Al", "N", "N", "N", "N", "N", "N", "N", "N", "Al", "Al", "Al", "Al", "Al", "Al", "Al", "Al", "Ni", "Ni", "Ni", "Ni", "Ni", "Ni", "Ni", "Ni", "Ni", "Ni", "Ni", "Ni", "V", "V", "V", "V", "Ni", "Ni", "Ni", "Ni", "Ni", "Ni", "Ni", "Ni", "Ni", "Ni", "Ni", "Ni", "V", "V", "V", "V", "Ni", "Ni", "Ni", "Ni", "Ni", "Ni", "Ni", "Ni", "Ni", "Ni", "Ni", "Ni", "V", "V", "V", "V", "Ni", "Ni", "Ni", "Ni", "Ni", "Ni", "Ni", "Ni"], "cartesian_positions_angstrom": [[-0.764, 0.744, -14.96], [-4.123, 7.192, -14.884], [-6.705, -0.309, -14.857], [-5.883, 5.465, -14.909], [-3.238, 3.138, -14.853], [-4.932, 1.413, -14.861], [-7.564, 3.715, -14.801], [-1.51, 4.751, -14.341], [-2.077, 6.926, -13.622], [-6.923, 1.629, -13.562], [-0.942, 2.578, -13.551], [-3.921, 5.275, -13.523], [-7.98, 5.746, -13.577], [-2.843, 1.131, -13.587], [-4.605, -0.606, -13.563], [-5.431, 3.466, -13.547], [-3.017, 3.299, -12.55], [-7.84, 3.458, -12.415], [-6.051, 5.398, -12.302], [-6.569, -0.342, -12.164], [-4.805, 1.677, -12.246], [-2.603, -0.725, -12.123], [-0.496, 0.568, -12.124], [-2.399, 5.492, -11.838], [-8.429, 1.09, -11.682], [-6.19, 5.351, -10.361], [-4.65, 2.591, -10.361], [-3.08, -0.012, -10.281], [-7.853, 2.65, -10.267], [-6.22, 0.02, -10.227], [-0.056, 0.068, -10.254], [-1.494, 2.779, -10.135], [-3.083, 5.384, -10.067], [-7.799, 4.488, -9.787], [-4.645, -0.883, -9.764], [-4.654, 4.408, -9.75], [-3.061, 1.78, -9.73], [-6.227, 1.8, -9.676], [-3.137, 7.213, -9.614], [-7.73, -0.864, -9.593], [-1.581, 4.507, -9.422], [-7.772, 4.482, -7.838], [-4.657, -0.905, -7.819], [-4.672, 4.459, -7.816], [-3.101, 1.792, -7.794], [-6.218, 1.801, -7.776], [-7.757, -0.9, -7.717], [-3.105, 7.18, -7.729], [-1.551, 4.49, -7.608], [-6.218, 5.375, -7.22], [-4.653, 2.683, -7.188], [-3.12, 0.003, -7.186], [-9.305, 5.37, -7.163], [-6.194, -0.001, -7.18], [-3.146, 5.385, -7.149], [-7.743, 2.716, -7.144], [-1.557, 2.664, -7.133], [-6.205, 0.002, -5.279], [-7.753, 2.699, -5.257], [-3.113, 0.002, -5.282], [-4.656, 2.689, -5.284], [-6.216, 5.378, -5.303], [0.008, -0.008, -5.268], [-1.555, 2.678, -5.248], [-3.125, 5.38, -5.259], [-7.758, -0.9, -4.678], [-1.556, 4.485, -4.686], [-4.658, -0.901, -4.684], [-6.205, 1.792, -4.677], [-7.759, 4.487, -4.671], [-3.111, 7.176, -4.681], [-3.111, 1.789, -4.673], [-4.67, 4.48, -4.679], [-7.765, -0.897, -2.781], [-1.553, 4.483, -2.781], [-4.659, -0.897, -2.781], [-6.212, 1.793, -2.781], [-7.765, 4.483, -2.781], [-3.106, 7.173, -2.781], [-3.106, 1.793, -2.781], [-4.659, 4.483, -2.781], [-6.212, 0.0, -2.193], [-7.765, 2.69, -2.193], [-3.106, 0.0, -2.193], [-4.659, 2.69, -2.193], [-6.212, 5.38, -2.193], [0.0, 0.0, -2.193], [-1.553, 2.69, -2.193], [-3.106, 5.38, -2.193], [-6.212, 0.0, -0.294], [-7.765, 2.69, -0.294], [-3.106, 0.0, -0.294], [-4.659, 2.69, -0.294], [-6.212, 5.38, -0.294], [0.0, 0.0, -0.294], [-1.553, 2.69, -0.294], [-3.106, 5.38, -0.294], [-7.765, -0.897, 0.294], [-1.553, 4.483, 0.294], [-4.659, -0.897, 0.294], [-6.212, 1.793, 0.294], [-7.765, 4.483, 0.294], [-3.106, 7.173, 0.294], [-3.106, 1.793, 0.294], [-4.659, 4.483, 0.294], [-7.765, -0.897, 2.193], [-1.553, 4.483, 2.193], [-4.659, -0.897, 2.193], [-6.212, 1.793, 2.193], [-7.765, 4.483, 2.193], [-3.106, 7.173, 2.193], [-3.106, 1.793, 2.193], [-4.659, 4.483, 2.193], [-6.212, 0.0, 2.781], [-7.765, 2.69, 2.781], [-3.106, 0.0, 2.781], [-4.659, 2.69, 2.781], [-6.212, 5.38, 2.781], [0.0, 0.0, 2.781], [-1.553, 2.69, 2.781], [-3.106, 5.38, 2.781], [-6.212, 0.0, 4.677], [-7.763, 2.688, 4.679], [-3.108, 0.001, 4.678], [-4.662, 2.69, 4.676], [-6.213, 5.383, 4.677], [0.001, 0.001, 4.682], [-1.551, 2.688, 4.682], [-3.106, 5.381, 4.678], [-7.759, -0.895, 5.278], [-1.553, 4.484, 5.269], [-4.662, -0.894, 5.276], [-6.211, 1.789, 5.277], [-7.762, 4.481, 5.272], [-3.108, 7.176, 5.271], [-3.111, 1.795, 5.27], [-4.663, 4.483, 5.268], [-4.666, 4.486, 7.16], [-1.554, 4.482, 7.164], [-7.757, 4.475, 7.169], [-3.118, 1.8, 7.164], [-3.109, 7.18, 7.168], [-6.21, 1.783, 7.178], [-4.663, -0.889, 7.176], [-7.752, -0.894, 7.185], [-1.56, 2.684, 7.745], [-3.115, 5.379, 7.746], [-9.308, 5.372, 7.753], [-7.761, 2.68, 7.763], [-6.209, 5.388, 7.768], [-3.112, 0.011, 7.767], [-4.67, 2.7, 7.774], [-6.2, 0.004, 7.802], [-3.116, 5.379, 9.635], [-1.554, 2.666, 9.636], [-7.766, 2.66, 9.664], [-9.295, 5.356, 9.652], [-6.218, 5.405, 9.664], [-3.104, 0.029, 9.66], [-4.686, 2.725, 9.673], [-6.192, 0.004, 9.75], [-1.589, 4.452, 10.234], [-3.104, 7.17, 10.241], [-7.775, -0.91, 10.243], [-7.753, 4.461, 10.276], [-3.122, 1.817, 10.304], [-4.663, 4.509, 10.334], [-6.207, 1.827, 10.379], [-4.594, -0.891, 10.378], [-6.25, 0.006, 12.284], [-2.676, 3.421, 12.402], [-4.428, 1.713, 12.416], [-5.198, 5.724, 12.442], [-8.672, 2.417, 12.456], [-0.262, 0.984, 12.478], [-6.923, 4.069, 12.512], [-1.977, -0.68, 12.551], [-4.126, -0.315, 13.516], [-0.578, 3.046, 13.544], [-9.107, 4.39, 13.6], [-4.79, 3.72, 13.564], [-5.827, -1.991, 13.617], [-6.566, 2.009, 13.633], [-2.345, 1.39, 13.66], [-3.065, 5.396, 13.645], [-6.215, 0.025, 14.895], [-5.236, 5.749, 14.927], [-4.462, 1.7, 14.939], [-2.694, 3.375, 14.954], [-8.702, 2.356, 14.95], [-0.19, 1.039, 14.957], [-6.966, 4.046, 14.949], [-1.936, -0.64, 14.979], [-5.81, -1.99, 16.163], [-2.321, 1.368, 16.204], [-6.587, 2.033, 16.182], [-3.092, 5.396, 16.2], [-0.574, 3.045, 16.153], [-4.837, 3.729, 16.139], [-1.346, 7.075, 16.15], [-4.067, -0.314, 16.13], [-0.173, 1.016, 17.435], [-4.464, 1.715, 17.429], [-0.958, 5.058, 17.448], [-5.23, 5.747, 17.432], [-6.2, 0.019, 17.42], [-2.711, 3.388, 17.47], [-6.977, 4.058, 17.435], [-1.924, -0.658, 17.469], [-4.061, -0.308, 18.686], [-0.578, 3.037, 18.691], [-4.848, 3.746, 18.693], [-1.339, 7.062, 18.707], [-6.594, 2.053, 18.697], [-3.092, 5.399, 18.775], [-5.806, -2.01, 18.691], [-2.316, 1.362, 18.715], [-6.208, 0.028, 19.897], [-2.706, 3.434, 19.989], [-6.973, 4.056, 19.972], [-1.919, -0.715, 19.988], [-4.443, 1.736, 19.921], [-0.936, 5.051, 20.001], [-5.25, 5.755, 20.008], [-0.201, 0.997, 19.935]]}}], "notes_on_the_results": {"notes": ["the search could add or remove atoms at the chemical potentials given, as if from a reservoir, and the interface energy includes what that gained; had the two crystals been their only source, with pure elements left over, the same cells would give 2.88 J/m², or less if those elements reacted in turn"]}, "run_times": ["structure search with the learned potential PET-MAD, 3 runs (218 to 225 atoms): 1,483 to 1,845 s each on 16 vCPUs (AMD EPYC).", "r²SCAN relaxation in our DFT code, 3 runs (218 to 225 atoms): 345 to 463 s each on 16 vCPUs (AMD EPYC).", "r²SCAN single point in our DFT code (218 atoms): 2,171 s on 16 vCPUs (AMD EPYC).", "r²SCAN single point in our DFT code, 2 runs (218 to 225 atoms): 235 to 327 s each on 16 vCPUs (AMD EPYC)."]}